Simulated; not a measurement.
{"formula": "Pd2PtZn", "space_group": "P4/mmm", "property": "orbital make-up of the electronic states", "method": {"name": "r²SCAN, with Löwdin's projections of the states", "program": "our DFT code", "known_error": "In our tests on 61 crystals, our DFT code and VASP agreed within 0.05 eV on a centre and 1 point on a share nine times in ten, but another choice of orbitals often changes a share by 10 to 60% of itself, and typically moves a centre by 0.1 eV, or by 0.3 for an early metal's d and 0.7 for a metal's p."}, "notes": ["Our DFT code projects the states on free atoms' orbitals, made orthogonal by Löwdin's method, and our own script averages over energy, so counts and shares are approximate.", "A shell's centre is the mean energy of the middle 80% of its filled states, over all its element's atoms, and its marks are the means around their 10% and 90% points. Its count includes its share of the bonds, so a formally empty shell has one too.", "In our tests against measurement (in arXiv:1505.05245 and arXiv:2007.11150), r²SCAN put the d states of Zn and Cd 1.6 to 3.2 eV too high.", "Energies are from the Fermi level, and states are counted down to −12 eV, or −17 for Zn 3d. A shell may have gaps between its marks, so its centre is a mean and needn't be a level. Weight in a distant band can pull a mark far out, and the centre too.", "Densities of states are of both spins, and are converged to about 5%, except beside narrow peaks and in dips. Those at the Fermi level are averaged over about 0.1 eV, so beside a steep edge they take in its tail.", "The rest of the states lies in shells that aren't named, such as most elements' outer s, or in no orbital, as between the atoms. Most metals' empty p shells aren't projected on, so their neighbours' counts and shares take in part of that weight.", "These states are calculated without spin–orbit coupling, which would split Pt 5d."], "values": {"filled_shells": {"Pd 4d": {"electrons_per_atom": 9.5, "centre_eV": -2.74, "lower_mark_eV": -5.0, "upper_mark_eV": -0.8}, "Pt 5d": {"electrons_per_atom": 9.0, "centre_eV": -2.67, "lower_mark_eV": -5.0, "upper_mark_eV": -0.4}, "Zn 3d": {"electrons_per_atom": 10.0, "centre_eV": -7.18, "lower_mark_eV": -7.5, "upper_mark_eV": -6.2}}, "states_at_the_fermi_level_per_eV_per_atom": 0.5, "mean_states_per_eV_per_atom_in_ranges_from_the_fermi_level": {"−1.5 to 0 eV": 1.22, "−0.3 to 0 eV": 1.11, "0 to 0.3 eV": 0.38, "0 to 1.5 eV": 0.33}, "shares_at_the_fermi_level_percent": {"Pt 5d": 44, "Pd 4d": 37, "the rest": 19}, "states_at_the_fermi_level_per_eV_per_atom_of_its_element": {"Pd 4d": 0.37, "Pt 5d": 0.88, "Zn 3d": 0.007}}, "structure": {"cell": {"a": 2.812, "c": 7.315}, "sites": [["Pd", "2g", 0, 0, 0.2717], ["Pt", "1c", 0.5, 0.5, 0], ["Zn", "1d", 0.5, 0.5, 0.5]], "relaxed_in": "r²SCAN", "starting_structure": "a calculated one from the Alexandria database"}, "ground_state": {"method": "r²SCAN", "program": "our DFT code", "energy_above_hull_meV_per_atom": 35, "magnetic_order": "none"}, "notes_on_the_results": {"notes": ["Within 1.5 eV of the Fermi level the density of states, per eV and atom and averaged over about 0.1 eV, is highest (1.68) at −0.45 eV. It stays above half of that from −0.72 to −0.08 eV. Within 1.5 eV of the Fermi level it is lowest (0.29) at the upper end of that range."]}, "run_times": {"this_property": ["Our DFT code, r²SCAN single point with density of states (4 atoms, 845 k-points, 4,761-point k-mesh for the density of states): 16 s on 4 vCPUs (AMD EPYC)."]}}